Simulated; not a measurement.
{"formula": "Sc2(SeO3)2(SeO4)", "space_group": "P2_1/c", "property": "orbital make-up of the electronic states", "method": {"name": "r²SCAN, with Löwdin's projections of the states", "program": "our DFT code", "known_error": "In our tests on 61 crystals, our DFT code and VASP agreed within 0.05 eV on a centre and 1 point on a share nine times in ten, but another choice of orbitals often changes a share by 10 to 60% of itself, and typically moves a centre by 0.1 eV, or by 0.3 for an early metal's d and 0.7 for a metal's p."}, "notes": ["Our DFT code projects the states on free atoms' orbitals, made orthogonal by Löwdin's method, and our own script averages over energy, so counts and shares are approximate.", "A shell's centre is the mean energy of the middle 80% of its filled states, over all its element's atoms, and its marks are the means around their 10% and 90% points. Its count includes its share of the bonds, so a formally empty shell has one too.", "What a shell has below the lowest energy that is counted, as in the 2s bands of N, O and F, is left out, so its count can be short.", "Energies are from the valence-band top, and states are counted down to −12 eV. A shell may have gaps between its marks, so its centre is a mean and needn't be a level. Weight in a distant band can pull a mark far out, and the centre too.", "The shares of the highest filled and the lowest empty state are means over any states that are degenerate with them. Those within 0.3 eV can differ, since a flatter band nearby can outweigh that state.", "The rest of the states lies in shells that aren't named, such as most elements' outer s, or in no orbital, as between the atoms. Most metals' empty p shells aren't projected on, so their neighbours' counts and shares take in part of that weight.", "The d shell of Sc is wide enough to take in part of the neighbours' states, so its weight in the filled states can be too high.", "These states are calculated without spin–orbit coupling, which would split Se 4p.", "The remaining notes are on the crystal's structure and ground state.", "The gap in r²SCAN is typically 20 to 30% too narrow, by our tests."], "structure": {"cell": {"a": 6.555, "b": 10.881, "c": 12.775, "beta": 104.01}, "sites": [["Sc", "4e", 0.1991, 0.1602, 0.409], ["Sc", "4e", 0.2688, 0.7093, 0.5368], ["Se", "4e", 0.1397, 0.6478, 0.7794], ["Se", "4e", 0.2869, 0.1039, 0.0454], ["Se", "4e", 0.3207, 0.5304, 0.1491], ["O", "4e", 0.0701, 0.1954, 0.0011], ["O", "4e", 0.0808, 0.2208, 0.7714], ["O", "4e", 0.0896, 0.5089, 0.815], ["O", "4e", 0.1236, 0.6305, 0.0864], ["O", "4e", 0.2294, 0.5282, 0.4784], ["O", "4e", 0.2734, 0.725, 0.8833], ["O", "4e", 0.2901, 0.6357, 0.6934], ["O", "4e", 0.3121, 0.0743, 0.5531], ["O", "4e", 0.4124, 0.1808, 0.9611], ["O", "4e", 0.4913, 0.1319, 0.3688]], "relaxed_in": "r²SCAN", "starting_structure": "a measured one from the Crystallography Open Database"}, "values": {"filled_shells": {"Sc 3d": {"electrons_per_atom": 1.1, "centre_eV": -3.05, "lower_mark_eV": -6.7, "upper_mark_eV": -1.0}, "Se 4p": {"electrons_per_atom": 1.8, "centre_eV": -4.85, "lower_mark_eV": -6.1, "upper_mark_eV": -1.3}, "O 2p": {"electrons_per_atom": 4.9, "centre_eV": -2.47, "lower_mark_eV": -6.1, "upper_mark_eV": -0.6}}, "shares_within_0.3_eV_of_the_valence_band_top_percent": {"O 2p": 79, "Se 4p": 10, "Sc 3d": 2, "the rest": 9}, "shares_within_0.3_eV_of_the_conduction_band_bottom_percent": {"Sc 3d": 36, "O 2p": 24, "Se 4p": 10, "the rest": 30}, "shares_of_the_highest_filled_state_percent": {"O 2p": 76, "Se 4p": 12, "Sc 3d": 2, "the rest": 10}, "shares_of_the_lowest_empty_state_percent": {"Sc 3d": 36, "O 2p": 22, "Se 4p": 12, "the rest": 30}}, "ground_state": {"method": "r²SCAN", "program": "our DFT code", "energy_above_hull_meV_per_atom": 0, "magnetic_order": "none"}, "run_times": {"this_property": ["Our DFT code, r²SCAN single point with density of states (60 atoms, 36 k-points, 225-point k-mesh for the density of states): 3.8 min on 16 vCPUs (AMD EPYC)."]}}